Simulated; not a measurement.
{"material": "amorphous SiO₂/largely crystalline HfO₂ with an oxide layer of 75% Ge and 25% Dy", "family": "dipole layers between amorphous silica and largely crystalline hafnia", "design": {"dopant": "Dy", "codopant": "Ge", "share": 75}, "added_cations_1e14_per_cm2": {"Dy": 1.81, "Ge": 5.44}, "method": "Learned potentials made this structure. NEP89 quenched the two films, and PET-MAD relaxed them, and then, with every mass set to 25 u, melted the middle of the stack at 5000 K, held it at 3200 K for 4.5 ps, cooled it to 1400 K in 9 ps and then to 100 K, and relaxed it. r²SCAN in our DFT code at 500 eV (PAW, Γ point, dipole correction) then relaxed it for up to 12 steps, towards 0.12 eV/Å. Atoms tagged 0 stayed where the potentials put them, and those tagged 2 moved as one body. The undoped stacks' and crystalline oxides' values were calculated beforehand in our DFT code, with the same PAW files. A threshold shift is the vacuum step of a blank, which is the same stack with a layer of HfO₂, less this stack's. The learned potential is poor for open 4f shells, so it melted Y in place of Dy, and only the DFT relaxation tells the two apart. There Dy is trivalent, with its 4f electrons held in the core, so their levels are left out of the gap.", "check_against_measurements": "This method missed its check: for six elements, differences between mean shifts were 0.32 V off, where 0.25 was allowed and predicting no change gives 0.44. That supports a large change's direction, and not its size. The other quantities are unchecked. Measured with Dy alone, in other stacks: about −0.25 V from a 1 nm cap, of which an unknown share reached the interface (Van Elshocht et al., Journal of Vacuum Science and Technology B 27, 209, 2009). No measured shift was compared for Ge.", "limits": "There is no silicon channel, gate metal or fixed charge, and the layer was put at the interface by hand. The potentials have no explicit long-range electrostatics. PET-MAD's energies favour large dipoles more than r²SCAN's do, so it probably exaggerates differences between layers. The slab's free faces can set its gap. The melt's height is fixed by an assumed volume for each oxide, which the added thickness mostly repeats.", "note": "This is one small glass. Its step scatters from glass to glass by 0.6 to 1.2 V, depending on the layer, so only the mean of many is a prediction. A state's shares are as our DFT code divides it among the atoms, and another division would give other shares.", "caution": "Some of these results are doubtful; see the notes after them.", "zero_of_the_shifts": "The blank only adds HfO₂ to HfO₂, which should shift nothing, yet its vacuum step lies 0.26 ± 0.05 V from that of the stack with no layer, for an unknown cause. So the zero of these shifts is unsure by about that much, and those from the blank were mostly more negative than the measured ones. This layer's mean shift is negative from the blank and positive from the stack with no layer, so the calculation doesn't show which way it moves a threshold.", "threshold_shift_of_all_cells_V": {"mean": -0.14, "standard_error": 0.072, "cells": 127, "mean_from_the_stack_with_no_layer": 0.128}, "r2SCAN": {"vacuum_step_hafnia_less_silica_eV": -1.212, "slab_gap_eV": 3.952, "highest_filled_state_shares": {"O": 0.95, "Si": 0.01, "Hf": 0.01, "Ge": 0.01, "Dy": 0.03}, "lowest_empty_state_shares": {"O": 0.52, "Si": 0.01, "Hf": 0.27, "Ge": 0.17, "Dy": 0.02}, "threshold_shift_V": -0.477, "largest_force_left_eV_per_angstrom": 0.084, "dopants": {"Dy": {"effective_coordination_number": 4.62, "oxygen_bond_angstrom": 2.264, "share_of_its_oxygens_on_Si": 0.4, "share_of_its_oxygens_on_Hf": 0.6}, "Ge": {"effective_coordination_number": 4.05, "oxygen_bond_angstrom": 1.759, "share_of_its_oxygens_on_Si": 0.35, "share_of_its_oxygens_on_Hf": 0.52}}, "Si_O_Si_bridges": 42, "oxygens_on_one_Si": 12, "O_O_bonds": 0}, "structure_from_the_learned_potentials": {"cell_angstrom": [10.5, 10.5, 29.0], "elements": "O O O O O O O O O Si O O Si Si O Si Si Si O O O O O O O Si O O O O O Si O O O O O O O O O O Si Si Si O Si O O O Si O O O Si Si O O Si Si Si O Si O Si Si O O Si O Si Si O Hf O O O O O O O Hf Hf O O O Hf Hf O Hf O O O Hf Hf O Hf O O O Hf O O O O O O Hf O O O O Hf O O Hf O Hf Hf O O O O Hf O Hf O O O O O Hf O Hf Hf O Hf Hf O Hf O Hf O O Ge O O O O Ge Dy Dy O O O Ge O Ge O O Ge Ge O O O O O", "tags": "10010001001010111010110111011000110111100011001000000010111011111011000022212112122111212112221111111212121121222111112212211211122222122122212211111111111111111111111", "positions_angstrom": [[2.996, 2.534, 10.079], [7.977, 2.748, 6.83], [0.426, 9.484, 7.412], [6.429, 0.074, 14.028], [2.584, 2.646, 5.702], [4.185, 0.449, 6.164], [9.515, 9.741, 5.226], [1.646, 5.854, 9.82], [2.039, 4.202, 7.729], [7.746, 1.691, 8.025], [2.078, 5.558, 16.238], [6.371, 1.012, 7.569], [2.562, 1.118, 9.418], [0.568, 9.525, 5.786], [10.022, 6.34, 14.568], [5.331, 5.18, 9.638], [1.694, 6.967, 10.996], [9.56, 9.828, 8.2], [6.503, 10.285, 10.151], [1.297, 8.131, 5.288], [8.596, 6.077, 10.141], [3.863, 0.238, 9.655], [8.597, 4.931, 5.588], [1.609, 8.529, 10.557], [7.464, 2.129, 9.584], [2.109, 3.088, 13.521], [0.085, 3.268, 6.2], [8.446, 7.239, 12.594], [5.675, 6.422, 10.61], [8.351, 9.051, 7.444], [9.152, 0.88, 8.03], [5.559, 10.349, 6.822], [3.478, 2.841, 12.638], [9.269, 4.736, 12.389], [2.138, 6.81, 7.464], [1.27, 0.593, 10.211], [9.768, 9.474, 9.779], [5.368, 1.709, 11.38], [1.417, 4.545, 13.484], [9.245, 4.48, 8.172], [2.243, 1.184, 7.855], [7.773, 6.522, 7.54], [9.248, 6.181, 11.627], [4.684, 7.282, 11.58], [9.147, 3.828, 6.664], [1.614, 5.299, 5.406], [4.168, 2.77, 11.166], [8.038, 7.598, 5.203], [1.598, 0.23, 5.453], [6.657, 4.666, 8.799], [1.607, 3.85, 6.21], [4.051, 5.562, 8.722], [10.165, 6.702, 6.568], [6.602, 9.758, 5.682], [6.83, 1.239, 10.799], [1.216, 6.734, 6.129], [9.51, 3.687, 15.094], [7.38, 6.25, 14.796], [5.075, 9.695, 9.636], [2.69, 1.112, 6.285], [8.666, 7.154, 14.213], [3.133, 6.75, 11.739], [0.557, 9.751, 10.757], [4.599, 8.648, 10.746], [7.594, 1.136, 13.693], [8.066, 5.465, 8.72], [4.91, 4.096, 10.738], [7.831, 1.258, 12.06], [8.619, 6.443, 6.167], [5.19, 9.317, 8.053], [2.451, 5.576, 8.477], [8.099, 9.102, 5.833], [5.483, 3.937, 21.98], [4.013, 7.438, 23.367], [2.718, 2.19, 23.742], [4.819, 5.496, 15.084], [5.16, 9.187, 23.793], [9.278, 1.555, 19.42], [3.238, 3.725, 18.013], [8.013, 3.939, 21.79], [0.107, 10.226, 17.157], [6.6, 5.687, 22.271], [1.349, 2.19, 22.267], [1.505, 1.818, 20.122], [1.597, 5.697, 20.092], [4.105, 5.974, 19.732], [1.35, 9.189, 22.265], [3.705, 4.278, 16.162], [10.411, 2.187, 23.794], [3.394, 0.465, 19.776], [4.093, 9.079, 19.441], [2.718, 9.192, 23.74], [2.717, 5.693, 23.741], [4.013, 0.437, 23.37], [8.564, 3.468, 19.386], [6.884, 5.694, 20.077], [2.233, 3.733, 19.688], [6.786, 2.286, 20.143], [5.076, 2.658, 16.393], [9.423, 6.155, 20.054], [8.961, 9.102, 16.858], [2.763, 7.439, 21.783], [1.544, 9.342, 20.143], [5.158, 5.686, 23.793], [6.942, 2.472, 14.392], [7.968, 5.69, 23.746], [2.838, 2.891, 14.976], [7.485, 0.414, 19.4], [0.233, 3.94, 21.981], [8.714, 4.721, 17.829], [0.234, 7.44, 21.98], [10.412, 9.189, 23.793], [9.264, 7.439, 23.373], [3.838, 10.306, 16.201], [2.191, 0.418, 18.079], [10.388, 5.776, 18.487], [1.471, 0.478, 14.866], [2.778, 7.505, 19.631], [4.012, 3.936, 23.371], [8.013, 0.439, 21.788], [6.814, 9.211, 20.219], [7.969, 2.191, 23.748], [8.015, 7.438, 21.788], [5.361, 2.675, 18.424], [7.4, 2.552, 17.872], [6.6, 2.189, 22.273], [9.054, 7.371, 17.759], [1.729, 8.548, 15.735], [7.257, 9.936, 17.497], [2.763, 0.439, 21.784], [5.485, 0.439, 21.98], [9.266, 0.437, 23.371], [0.234, 0.439, 21.976], [1.348, 5.69, 22.267], [5.191, 9.14, 17.488], [5.16, 2.188, 23.797], [6.601, 9.188, 22.27], [0.32, 0.224, 19.178], [5.487, 7.438, 21.979], [9.263, 3.938, 23.374], [7.969, 9.191, 23.745], [8.043, 7.587, 19.632], [2.76, 3.939, 21.786], [10.41, 5.689, 23.795], [5.714, 6.93, 14.671], [9.11, 0.802, 14.291], [0.25, 3.824, 19.007], [5.623, 8.261, 15.744], [5.33, 7.416, 13.044], [2.247, 7.207, 16.672], [4.843, 1.305, 14.74], [7.567, 3.902, 16.02], [9.17, 9.476, 19.3], [0.182, 9.96, 12.332], [0.926, 2.111, 12.985], [10.201, 4.7, 13.91], [0.287, 6.712, 11.73], [1.995, 10.221, 16.369], [3.731, 7.541, 17.552], [4.008, 2.382, 19.943], [5.606, 5.986, 18.89], [0.219, 0.645, 13.635], [6.315, 7.495, 18.337], [1.273, 7.337, 18.169], [5.651, 4.719, 17.695], [5.288, 0.599, 18.577], [8.739, 8.551, 14.992]]}, "structure_after_r2SCAN": {"cell_angstrom": [10.5, 10.5, 29.0], "elements": "O O O O O O O O O Si O O Si Si O Si Si Si O O O O O O O Si O O O O O Si O O O O O O O O O O Si Si Si O Si O O O Si O O O Si Si O O Si Si Si O Si O Si Si O O Si O Si Si O Hf O O O O O O O Hf Hf O O O Hf Hf O Hf O O O Hf Hf O Hf O O O Hf O O O O O O Hf O O O O Hf O O Hf O Hf Hf O O O O Hf O Hf O O O O O Hf O Hf Hf O Hf Hf O Hf O Hf O O Ge O O O O Ge Dy Dy O O O Ge O Ge O O Ge Ge O O O O O", "tags": "10010001001010111010110111011000110111100011001000000010111011111011000022212112122111212112221111111212121121222111112212211211122222122122212211111111111111111111111", "positions_angstrom": [[2.995, 2.539, 10.014], [7.977, 2.748, 6.83], [0.426, 9.484, 7.412], [6.324, -0.102, 13.879], [2.584, 2.646, 5.702], [4.185, 0.449, 6.164], [9.515, 9.741, 5.226], [1.62, 5.815, 9.809], [2.039, 4.202, 7.729], [7.746, 1.691, 8.025], [1.953, 5.396, 15.997], [6.371, 1.012, 7.569], [2.547, 1.106, 9.413], [0.568, 9.525, 5.786], [9.908, 6.178, 14.522], [5.329, 5.172, 9.635], [1.669, 6.929, 10.982], [9.56, 9.828, 8.2], [6.475, 10.28, 10.134], [1.297, 8.131, 5.288], [8.616, 6.11, 10.094], [3.852, 0.236, 9.659], [8.597, 4.931, 5.588], [1.589, 8.482, 10.518], [7.458, 2.132, 9.576], [1.977, 2.96, 13.404], [0.085, 3.268, 6.2], [8.38, 7.126, 12.539], [5.687, 6.429, 10.574], [8.351, 9.051, 7.444], [9.152, 0.88, 8.03], [5.559, 10.349, 6.822], [3.375, 2.736, 12.557], [9.233, 4.649, 12.257], [2.138, 6.81, 7.464], [1.267, 0.553, 10.206], [9.746, 9.445, 9.762], [5.363, 1.733, 11.356], [1.308, 4.427, 13.369], [9.245, 4.48, 8.172], [2.243, 1.184, 7.855], [7.773, 6.522, 7.54], [9.242, 6.129, 11.582], [4.661, 7.255, 11.534], [9.147, 3.828, 6.664], [1.614, 5.299, 5.406], [4.142, 2.766, 11.126], [8.038, 7.598, 5.203], [1.598, 0.23, 5.453], [6.657, 4.666, 8.799], [1.607, 3.85, 6.21], [4.051, 5.562, 8.722], [10.165, 6.702, 6.568], [6.602, 9.758, 5.682], [6.812, 1.232, 10.772], [1.216, 6.734, 6.129], [9.338, 3.52, 14.934], [7.269, 6.068, 14.696], [5.054, 9.685, 9.63], [2.69, 1.112, 6.285], [8.554, 6.989, 14.15], [3.118, 6.713, 11.697], [0.542, 9.704, 10.724], [4.564, 8.634, 10.727], [7.489, 0.975, 13.621], [8.066, 5.465, 8.72], [4.866, 4.122, 10.758], [7.819, 1.174, 12.019], [8.619, 6.443, 6.167], [5.19, 9.317, 8.053], [2.451, 5.576, 8.477], [8.099, 9.102, 5.833], [5.221, 3.744, 21.777], [3.751, 7.245, 23.164], [2.456, 1.998, 23.539], [4.708, 5.299, 14.894], [4.898, 8.994, 23.59], [9.054, 1.374, 19.241], [3.009, 3.539, 17.814], [7.75, 3.746, 21.587], [-0.071, 10.038, 16.992], [6.338, 5.494, 22.068], [1.087, 1.998, 22.064], [1.279, 1.635, 19.921], [1.336, 5.521, 19.882], [3.842, 5.769, 19.536], [1.088, 8.996, 22.062], [3.556, 4.109, 15.997], [10.149, 1.994, 23.591], [3.186, 0.292, 19.606], [3.859, 8.893, 19.291], [2.456, 8.999, 23.537], [2.454, 5.501, 23.538], [3.751, 0.244, 23.167], [8.348, 3.293, 19.199], [6.625, 5.476, 19.891], [2.008, 3.554, 19.48], [6.553, 2.105, 19.95], [4.891, 2.455, 16.215], [9.158, 5.927, 19.877], [8.763, 8.953, 16.744], [2.501, 7.246, 21.58], [1.293, 9.145, 19.937], [4.896, 5.494, 23.59], [6.788, 2.288, 14.294], [7.705, 5.497, 23.543], [2.662, 2.718, 14.857], [7.278, 0.234, 19.241], [-0.029, 3.747, 21.778], [8.487, 4.552, 17.649], [-0.028, 7.247, 21.777], [10.149, 8.996, 23.59], [9.002, 7.246, 23.17], [3.692, 10.11, 16.035], [2.015, 0.259, 17.902], [10.15, 5.604, 18.312], [1.363, 0.374, 14.751], [2.53, 7.328, 19.423], [3.75, 3.744, 23.168], [7.751, 0.246, 21.585], [6.575, 9.02, 20.018], [7.707, 1.998, 23.544], [7.752, 7.245, 21.585], [5.154, 2.474, 18.238], [7.186, 2.386, 17.689], [6.338, 1.996, 22.07], [8.825, 7.196, 17.606], [1.574, 8.403, 15.532], [7.046, 9.766, 17.348], [2.501, 0.247, 21.581], [5.223, 0.246, 21.777], [9.004, 0.245, 23.168], [-0.028, 0.246, 21.773], [1.086, 5.498, 22.064], [4.994, 8.963, 17.366], [4.898, 1.995, 23.594], [6.339, 8.996, 22.067], [0.11, 0.061, 18.992], [5.225, 7.245, 21.776], [9.001, 3.746, 23.171], [7.707, 8.999, 23.542], [7.802, 7.39, 19.447], [2.498, 3.746, 21.583], [10.148, 5.496, 23.592], [5.604, 6.754, 14.585], [8.99, 0.635, 14.254], [0.015, 3.639, 18.812], [5.504, 8.073, 15.657], [5.287, 7.373, 12.997], [2.045, 7.037, 16.456], [4.689, 1.094, 14.569], [7.374, 3.758, 15.855], [8.949, 9.306, 19.116], [0.117, 9.856, 12.28], [0.784, 2.0, 12.87], [10.093, 4.553, 13.815], [0.272, 6.675, 11.734], [1.852, 10.05, 16.216], [3.505, 7.378, 17.382], [3.78, 2.214, 19.754], [5.351, 5.785, 18.71], [0.088, 0.547, 13.564], [6.078, 7.29, 18.189], [1.045, 7.145, 17.937], [5.408, 4.539, 17.494], [5.065, 0.417, 18.414], [8.587, 8.398, 14.892]]}, "notes_on_the_results": {"known_limit": "Where our DFT code holds a lanthanide's 4f shell in the core, it uses pslibrary's PAW files with an added f projector. That projector was set by agreement with VASP, so a repeat in VASP isn't wholly independent. "}, "run_times": ["melt and quench of 2 cells with the learned potential PET-MAD, 64 runs (167 atoms): 2,056 to 4,812 s each on 4 vCPUs (AMD EPYC, Intel Xeon).", "r²SCAN relaxation in our DFT code, 127 runs (167 atoms): 103 to 2,742 s each on 16 vCPUs (AMD EPYC, Intel Xeon).", "HSE06 single point in our DFT code, 4 runs (167 atoms): 572 to 2,752 s each on 16 vCPUs (AMD EPYC, Intel Xeon)."]}